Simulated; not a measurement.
{"formula": "AgGaSeS", "space_group": "I2_12_12_1", "property": "point defect", "of": {"defect": "S vacancy"}, "method": {"name": "DD-RSH-CAM supercell at one k-point, with the atoms held where r²SCAN left them after a search in PBEsol, and corrected for its size", "program": "VASP 6.6.1, with our DFT code for the band gap and the permittivities, and pydefect 0.10.1 for the correction", "known_error": "Seven anion vacancies' levels were 0.2 eV from measured ones on average."}, "notes": ["Charges from +2 to −2 were calculated, in a supercell of 48 atoms whose images lie 10.8 Å apart. There, at one mean-value k-point, away from Γ, VASP relaxed eleven defect structures with PBEsol, and then, with r²SCAN, the best at each charge that the defect held. A relaxation stops, often at its first step in the second functional, once it is predicted to gain under 4 meV more in the first or 8 meV in the second, and that gain is counted. One that runs out of steps may have up to 50 meV left. The size correction (after Kumagai and Oba) uses a static permittivity taken as 9.8 to 10.1 by axis. In our DFT code's perturbation theory with r²SCAN a polar vibration is too near zero in frequency to fix the permittivity, and that vibration is taken as real and very soft.", "Only the nearest neighbours are listed, so longer bonds may be left out.", "The remaining notes are on the crystal's structure and ground state.", "r²SCAN puts Cu's and Ag's filled d levels too high, so such a compound's gap is typically 0.6 to 1.1 eV too narrow, and can close."], "caution": "Some of these results are doubtful; see the notes after them.", "values": {"host_band_gap_eV": 2.35, "stable_charges": [2, 0, -1, -2], "transition_levels": [{"charges": "+2/0", "above_valence_band_eV": 1.11, "below_conduction_band_eV": 1.23}, {"charges": "0/-1", "above_valence_band_eV": 1.85, "below_conduction_band_eV": 0.5}, {"charges": "-1/-2", "above_valence_band_eV": 2.31, "below_conduction_band_eV": 0.04}]}, "structure": {"cell": {"a": 5.767, "b": 5.989, "c": 10.694}, "sites": [["Ag", "4c", 0, 0.25, 0.1056], ["Ga", "4c", 0, 0.25, 0.6229], ["Se", "4a", 0.2736, 0, 0.25], ["S", "4b", 0.25, 0.5467, 0]], "relaxed_in": "r²SCAN", "starting_structure": "a calculated one from the Open Quantum Materials Database"}, "ground_state": {"method": "r²SCAN", "program": "our DFT code", "energy_above_hull_meV_per_atom": 4, "magnetic_order": "none"}, "notes_on_the_results": {"notes": ["VASP then ran DD-RSH-CAM on five of the defect's structures and on the perfect cell, with the atoms held. Those are the states that were stable in r²SCAN or might become so, and the hybrid hasn't tested any other charge. The valence-band top is the perfect cell's highest level, moved by r²SCAN's step from its k-point to the true top, and the gap of 2.3 eV is DD-RSH-CAM's by our DFT code. DD-RSH-CAM's share of exact exchange falls from 100% at short range to 14% at long range, which is the inverse of the crystal's electronic permittivity, and is half way between at 0.4 Å.", "As the Fermi level rises through the gap, the defect's charge goes from +2 to 0, then −1, then −2. (+2/0) lies 1.11 eV above the valence-band top and 1.23 eV below the conduction-band bottom. It takes more than one electron at once (negative U), and there the charge +1 lies 0.98 eV higher. (0/−1) lies 1.85 eV above the valence-band top and 0.50 eV below the conduction-band bottom. (−1/−2) lies 2.31 eV above the valence-band top and 0.04 eV below the conduction-band bottom.", "Counting from the valence-band top, the study from r²SCAN's energies, in HSE06's gap of 1.9 eV, has (+2/0) at 0.67 eV; (0/−1) at 1.47 eV. That puts (+2/0) 1.19 eV and (0/−1) 0.40 eV below HSE06's conduction-band bottom.", "At a charge of +2, its 2 nearest Ga (at first 2.30 Å away) move about 0.8 Å outwards, and its 2 nearest Ag (at first 2.55 Å away) move about 0.8 Å outwards. At a charge of 0, one Ag atom nearby moves 1.2 Å towards the site, and then has 1 Ag at 2.65 Å, 2 Se at 2.66 to 2.96 Å and 2 Ga at 2.78 to 2.81 Å, while one other Ag atom moves 1.1 Å towards the site. At a charge of −1, with one unpaired electron and 59% of the atoms' spin on two Ga and two Se, one Ag atom nearby moves 1.2 Å towards the site, and then has 1 Ag at 2.66 Å, 2 Se at 2.67 to 2.93 Å and 2 Ga at 2.74 to 2.83 Å, while one other Ag atom moves 1.2 Å towards the site. At a charge of −2, one Ag atom nearby moves 1.2 Å towards the site, and then has 1 Ag at 2.68 Å, 2 Ga at 2.69 to 2.82 Å and 2 Se at 2.69 to 2.91 Å, while one other Ag atom moves 1.1 Å towards the site.", "That near the conduction-band bottom, and at so high a charge, (−1/−2) may not lie in the gap at all, given the error of the correction for the cell's size.", "The remaining notes are on the crystal's structure and ground state.", "An estimate puts this formula's other structure higher. It rests on a stored DFT result in our DFT code's r²SCAN+rVV10, shifted by a fit to the scale of our DFT code's r²SCAN. Only the shift depends on a structure that a learned potential relaxed."]}, "run_times": {"this_property": ["Our DFT code, r²SCAN DFPT permittivity and Born charges with their ground state (8 atoms, 128 k-points, 432-point k-mesh for the density and further k-points of its own for the field's response): 60 s on 16 vCPUs (AMD EPYC).", "Our DFT code, RPA@r²SCAN dielectric matrix at one q-point with its ground state (8 atoms, 4 k-points, 770 empty bands, 150 eV screening cutoff): 18 s on 16 vCPUs (AMD EPYC).", "Our DFT code, DD-RSH-CAM single point (8 atoms, 75 k-points): 84 s on 16 vCPUs (AMD EPYC).", "Our DFT code, DD-RSH-CAM's screened stand-in single point with band energies (8 atoms, 75 k-points, bands at 3 k-points): 2.0 min on 16 vCPUs (AMD EPYC).", "Our DFT code, r²SCAN single point (8 atoms, 72 k-points): 7 s on 4 vCPUs (AMD EPYC).", "Our DFT code, HSE06 single point with band energies (8 atoms, 75 k-points, bands at 3 k-points): 74 s on 16 vCPUs (AMD EPYC).", "Our DFT code, r²SCAN single point with band energies (8 atoms, 5×5×5 k-mesh, bands at 4 k-points): 13 s on 4 vCPUs (AMD EPYC).", "Our DFT code, r²SCAN DFPT Γ-point phonons, permittivity and Born charges with their ground state (8 atoms, 128 k-points, 432-point k-mesh for the density and further k-points of its own for the field's response): 1.7 min on 16 vCPUs (AMD EPYC).", "pydefect, finite-size charge corrections, 18 runs: 2 to 3 s each on 4 vCPUs, summing to 41 s.", "Its runs, timed or not, include those on the perfect crystal, and the semilocal search for the defect's structures."]}}